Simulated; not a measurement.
{"formula": "AgBiSeS", "space_group": "P6_3mc", "property": "lattice thermal conductivity", "of": {"temperature_K": 600}, "method": {"name": "the phonons' Boltzmann equation with three-phonon, four-phonon and isotope scattering, and wave-like tunnelling between branches, on forces from r²SCAN+rVV10", "program": "The DFT code, phono3py 4.13 and FourPhonon 1.3, with our own scripts for the force constants", "known_error": "In our tests near 300 K, some in PBEsol, crystals that were too anharmonic for this method or had imaginary modes came out at 0.3 to 4 times the measured value."}, "notes": ["The crystal is taken as perfectly ordered, and any mixing of its elements on one kind of site, as in a solid solution, would usually lower the conductivity, and greatly if their masses differ widely.", "Wavevectors q are in the reciprocal axes of the conventional cell.", "The vibrations are calculated without spin–orbit coupling, which can shift them with such heavy atoms.", "The remaining notes are on the crystal's structure and ground state.", "r²SCAN+rVV10 puts Cu's and Ag's filled d levels too high, so such a compound's gap is typically 0.6 to 1.1 eV too narrow, and can close.", "With spin–orbit coupling a gap in r²SCAN+rVV10 is usually too narrow, so it needn't be nearer the real one than the gap without."], "caution": "Some of these results are doubtful; see the notes after them.", "values": {"conductivity_W_per_m_K": null}, "structure": {"cell": {"a": 4.143, "c": 13.876}, "sites": [["Ag", "2a", 0, 0, 0], ["Bi", "2b", "1/3", "2/3", 0.2227], ["Se", "2b", "1/3", "2/3", 0.5909], ["S", "2a", 0, 0, 0.3233]], "relaxed_in": "r²SCAN+rVV10", "starting_structure": "a calculated one from the Alexandria database"}, "ground_state": {"method": "r²SCAN+rVV10", "program": "dft", "energy_above_hull_meV_per_atom": 24, "magnetic_order": "none"}, "notes_on_the_results": {"notes": ["The conductivity isn't settled, since in displacements as large as thermal motion's at 600 K the cubic forces are 35.5% of the harmonic ones, and we trust force constants of the lattice at rest only up to 30%. The fitted force constants give no imaginary phonon.", "Its phonons' widths are on average 23.3% of their frequencies, counting none as over 100%, where we trust this perturbation theory only up to 8%. The solution itself came to 0.50 W/(m K), as a mean over directions. That and the figures below may be far off, and count as no values. In our tests, crystals that were too anharmonic mostly came out at 0.4 to 0.9 times their measured conductivities, but CuI at 4 times. The force constants were fitted to the forces in 108 randomly displaced supercells, with Born charges found by perturbation theory with r²SCAN.", "By direction, the solution came to 0.57 W/(m K) in the plane of a and b, and 0.36 along c.", "The heat capacity is 1.59 MJ/(m³ K). In displacements as large as classical thermal motion's, the cubic forces are 35% of the harmonic ones. The strongest bonds set that figure, which says little of a loosely held atom. Over all the modes, most of which carry little heat, the phonons' widths are on average 23.3% of their frequencies. Four-phonon collisions make 31% of the scattering of those that carry the heat.", "Half of the heat is carried by phonons below 24 cm⁻¹, and nine tenths below 105, in a spectrum that reaches 301 and whose widest gap runs from 231 to 274. Half is carried by free paths of over 5.6 nm, in modes that hold 0.70% of the heat capacity. Half is carried by phonons that are faster than 1.3 km/s, and half by those that live longer than 2.8 ps. These medians follow whichever modes still carry the heat, so more scattering can raise them.", "By frequency, in steps of 20 cm⁻¹ from zero, the shares of the heat are 42, 33, 8, 4, 1, 3 and 3%, with 4% above 140. By branch, counted from the lowest at each wavevector, the first 6 carry 12, 8, 25, 12, 23 and 2%, and the other 18 together 19%.", "These are the 8 modes with the largest shares of the heat on this mesh of 1,445 wavevectors, each with its number of equivalent wavevectors, its frequency, speed and lifetime, and their joint share: branch 5 at q = (1/17, 0, 0), ×6, 19 cm⁻¹, 3.4 km/s, 8.9 ps, 7.1%; branch 3 at q = (1/17, 0, 0), ×6, 10 cm⁻¹, 1.7 km/s, 28 ps, 5.3%; branch 3 at q = (1/17, 0, 1/5), ×12, 12 cm⁻¹, 1.6 km/s, 16 ps, 4.8%; branch 5 at q = (1/17, 0, 1/5), ×12, 24 cm⁻¹, 3.0 km/s, 4.0 ps, 4.4%; branch 1 at q = (1/17, 0, 0), ×6, 6 cm⁻¹, 1.2 km/s, 28 ps, 2.7%; branch 5 at q = (1/17, 1/17, 1/5), ×12, 34 cm⁻¹, 2.8 km/s, 2.8 ps, 2.0%; branch 4 at q = (1/17, 0, 1/5), ×12, 17 cm⁻¹, 2.6 km/s, 3.2 ps, 2.0%; branch 3 at q = (1/17, 0, 2/5), ×12, 16 cm⁻¹, 1.7 km/s, 7.0 ps, 1.8%. The modes nearest Γ also stand for the longer waves that the mesh misses, so their shares, and those of the lowest frequencies, depend on the mesh. The four-phonon rates are sampled at random, so the lifetime and share of a mode that is scattered mostly that way can be far off.", "It would be 23% higher without four-phonon scattering, the same with one isotope of each element, and 2% lower by relaxation times, which treat every collision as resisting the flow. Tunnelling between modes gives 53% of it, or 0.26 W/(m K), which is left out of the shares of the heat above. Our own correction for the longest sound waves, which phono3py's mesh samples poorly, gives 6% of the conductivity. In grains of 100 nm, whose walls scatter every phonon, it is 0.48 W/(m K), or 96% as much. That includes 0.27 W/(m K) of tunnelling, which was calculated again with the walls' scattering added to the modes' widths. Of the heat in those grains, tunnelling aside, half is carried below 26 cm⁻¹ and nine tenths below 112, and the lowest three branches carry 43%. With tunnelling, the conductivity within such a grain is 0.54 W/(m K) along a, 0.54 along b and 0.35 along c. Tunnelling isn't calculated again for the mean values without four-phonon scattering and with one isotope of each element, but is held at 0.26 W/(m K).", "By the fitted force constants, the lowest optical mode at Γ is 1 cm⁻¹, moving the atoms mostly perpendicular to c, with 58% of its kinetic energy on Bi and 27% on Ag; and the lowest mode of the waves that double the cell, at A, is 8 cm⁻¹, moving the atoms mostly perpendicular to c, with 55% of its kinetic energy on Bi, 26% on Ag and 13% on Se. Under 40 cm⁻¹ the fit can be off by tens of cm⁻¹, and can hide a weak instability. A mode can be low because its atoms are heavy, so these shares needn't show which atom is held most loosely.", "At 600 K its phonons are strongly damped. Heat then also shifts their frequencies, which is left out, and can change the value by a third or more.", "Its harmonic spectrum, by frozen waves, leaves it unsettled whether any mode is imaginary. The lowest came out at 4i cm⁻¹ at Γ."]}, "run_times": {"this_property": ["Drawing of randomly displaced supercells: 1 s on 4 vCPUs (Intel Xeon).", "r²SCAN+rVV10 single point, 102 runs: from 6 s (32 atoms, 12 k-points) to 31 s (40 atoms, 24 k-points) on 16 vCPUs (AMD EPYC), summing to 22 min.", "r²SCAN+rVV10 single point, 10 runs (40 atoms, 4 k-points): 22 to 27 s each on 4 vCPUs (AMD EPYC), summing to 4.1 min.", "r²SCAN DFPT permittivity and Born charges with their ground state (8 atoms, 192 k-points, 676-point k-mesh for the density and further k-points of its own for the field's response): 82 s on 16 vCPUs (AMD EPYC).", "phono3py and FourPhonon, phonon Boltzmann transport with three-phonon scattering and randomly sampled four-phonon processes, after a fit of force constants to given forces (8 atoms, 1,445 three-phonon q-points): 3.0 min on 16 vCPUs (AMD EPYC).", "Together these used 7.4 vCPU-hours."]}}